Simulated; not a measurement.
{"series": "Adatoms on two layers of pseudomorphic Pt on Ir(111)", "what_changes": "the adatom", "about": "These values are gathered from the members' own records, and the series may have further members that aren't given here. A pair of members is compared in the methods that have both. The methods disagree on it if two put it in opposite orders, each by more than any stated margin, and it's otherwise too close to tell if one is within that margin. Signs are counted likewise. A percentage is null where the mean size is within the margin. Agreement between methods doesn't show that they're right.", "quantities": [{"quantity": "barrier for hopping, in the easiest direction, in eV", "methods_and_checks": ["Plane-wave PAW in the DFT code. Sites and paths were searched on a learned potential that was corrected to each member's first method, and were converged in every semilocal one, while any hybrid's values are single points. A barrier for hopping is the highest saddle on the lowest route that was found from the adatom's lowest site to a copy of it, less that site's energy. On flat faces, mostly of metals, r²SCAN+rVV10's barriers have a median error of 26% against 87 measurements, which misses our mark of 20%. No strained, capped, alloyed or partly covered metal was among them."], "members": [{"member": "Co", "r²SCAN+rVV10": 0.159, "PBEsol": 0.189, "RPBE": 0.163}, {"member": "Cu", "r²SCAN+rVV10": 0.164, "PBEsol": 0.161, "RPBE": 0.135}, {"member": "Mo", "note": "Its own record lists a doubt.", "r²SCAN+rVV10": 0.2, "PBEsol": 0.209, "RPBE": 0.153}, {"member": "Ru", "r²SCAN+rVV10": 0.171, "PBEsol": 0.182, "RPBE": 0.167}, {"member": "W", "r²SCAN+rVV10": 0.169, "PBEsol": 0.2, "RPBE": 0.172}, {"member": "Ir", "note": "Its own record lists a doubt.", "r²SCAN+rVV10": 0.184, "PBEsol": 0.243, "RPBE": 0.209}, {"member": "Pt", "r²SCAN+rVV10": 0.272, "PBEsol": 0.255, "RPBE": 0.234}], "agreement": {"margin": 0.02, "all methods": {"on_each_member's_sign": {"agree": 7, "disagree": 0}, "on_each_pair's_order": {"agree": 6, "disagree": 0, "too_close_to_tell": 15}}, "PBEsol against r²SCAN+rVV10": {"on_each_member's_sign": {"agree": 7, "disagree": 0}, "on_each_pair's_order": {"agree": 8, "disagree": 0, "too_close_to_tell": 13}, "mean_difference": 0.0171, "mean_absolute_difference_as_percent_of_the_mean_size": 12.1, "mean_absolute_difference_in_changes_between_members_as_percent_of_their_mean_size": 74.4}, "RPBE against r²SCAN+rVV10": {"on_each_member's_sign": {"agree": 7, "disagree": 0}, "on_each_pair's_order": {"agree": 7, "disagree": 0, "too_close_to_tell": 14}, "mean_difference": -0.0123, "mean_absolute_difference_as_percent_of_the_mean_size": 11.4, "mean_absolute_difference_in_changes_between_members_as_percent_of_their_mean_size": 77.9}}}, {"quantity": "adsorption energy, in eV", "methods_and_checks": ["Plane-wave PAW in the DFT code. Sites and paths were searched on a learned potential that was corrected to each member's first method, and were converged in every semilocal one, while any hybrid's values are single points. An adsorption energy is from the clean slab and the free atom, and is negative where the atom binds. Against 26 measured adsorption energies of metal atoms, nearly all on metals, r²SCAN+rVV10's median error is 26% (0.53 eV; always guessing the measured median gives 15%), and it binds too strongly in 21. That misses our mark of 10%."], "members": [{"member": "Co", "r²SCAN+rVV10": -3.992, "PBEsol": -4.219, "RPBE": -3.19}, {"member": "Cu", "r²SCAN+rVV10": -3.588, "PBEsol": -3.486, "RPBE": -2.647}, {"member": "Mo", "note": "Its own record lists a doubt.", "r²SCAN+rVV10": -3.898, "PBEsol": -4.581, "RPBE": -3.4}, {"member": "Ru", "r²SCAN+rVV10": -4.377, "PBEsol": -4.819, "RPBE": -3.597}, {"member": "W", "r²SCAN+rVV10": -5.32, "PBEsol": -6.151, "RPBE": -4.893}, {"member": "Ir", "note": "Its own record lists a doubt.", "r²SCAN+rVV10": -4.444, "PBEsol": -5.068, "RPBE": -3.71}, {"member": "Pt", "r²SCAN+rVV10": -4.478, "PBEsol": -4.706, "RPBE": -3.533}], "agreement": {"margin": 0.02, "all methods": {"on_each_member's_sign": {"agree": 7, "disagree": 0}, "on_each_pair's_order": {"agree": 18, "disagree": 3}}, "PBEsol against r²SCAN+rVV10": {"on_each_member's_sign": {"agree": 7, "disagree": 0}, "on_each_pair's_order": {"agree": 18, "disagree": 3}, "mean_difference": -0.419, "mean_absolute_difference_as_percent_of_the_mean_size": 10.4, "mean_absolute_difference_in_changes_between_members_as_percent_of_their_mean_size": 60.3}, "RPBE against r²SCAN+rVV10": {"on_each_member's_sign": {"agree": 7, "disagree": 0}, "on_each_pair's_order": {"agree": 18, "disagree": 3}, "mean_difference": 0.732, "mean_absolute_difference_as_percent_of_the_mean_size": 17.0, "mean_absolute_difference_in_changes_between_members_as_percent_of_their_mean_size": 36.8}}}]}